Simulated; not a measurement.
{"formula": "ScMgAuHg", "space_group": "F-43m", "property": "band gap", "method": {"name": "HSE06, without phonons or spin–orbit coupling", "program": "dft", "known_error": "In our tests HSE06 closed several narrow gaps, of up to 0.3 eV, and an optical one of 0.75 eV. A zero can also be false where the real crystal has a lower symmetry."}, "values": {"band_gap_eV": 0.0, "band_gap_with_spin_orbit_eV": null}, "structure": {"cell": {"a": 6.766}, "sites": [["Sc", "4a", 0, 0, 0], ["Mg", "4b", 0.5, 0.5, 0.5], ["Au", "4c", 0.25, 0.25, 0.25], ["Hg", "4d", 0.75, 0.75, 0.75]], "relaxed_in": "r²SCAN", "starting_structure": "a calculated one from the Alexandria database"}, "ground_state": {"method": "r²SCAN", "program": "dft", "energy_above_hull_meV_per_atom": 5, "band_gap_eV": 0.0, "band_gap_with_spin_orbit_eV": 0.0, "magnetic_order": "none"}, "notes_on_the_results": {"notes": ["HSE06 with spin–orbit coupling wasn't run, since so plain a metal would have no gap with it either."]}, "run_times": {"this_property": ["HSE06 single point with band energies (4 atoms, 6×6×6 k-mesh, bands at 3 k-points): 19 s on 16 vCPUs (Intel Xeon)."]}}